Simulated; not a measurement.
{"material": "ScAu4", "space_group": "I4/m (87)", "method": "Plane-wave PAW DFT in our DFT code, on a perfect, fully ordered crystal, which may really be disordered, or stable only at another pressure or temperature. The main method, r²SCAN, relaxed it at 0 K within its space group, and searched its primitive cell for a lower electronic or magnetic state. Its Fermi surface is in r²SCAN, PBEsol, LAK (the meta-GGA of Lebeda, Aschebrock and Kümmel), HSE06 and r²SCAN with spin–orbit coupling, all from that structure and any moments, with no further search. Spin–orbit coupling is left out unless it's named. The interpolated bands were cut into sheets at a row of energies, for a thermal mean at 295 K, and Chambers's formula was summed over the electrons' semiclassical orbits on them, without magnetic breakdown. Except in any section on phonons, the scattering isn't calculated. Every state is assumed to have either the same mean free path λ or the same relaxation time, whose size then cancels from the weak-field Hall coefficient.", "definitions": "The Hall tensor R is that of E = (R B) × J, and is negative for electrons. Its mean is a third of its trace. The Hall density is 1/|eR|, from that mean, and counts the carriers only for a single round pocket. ρλ is the resistivity times an equal path, and its mean is that of the mean conductivity. The Hall mobility is the size of the mean R over the mean resistivity, so in an anisotropic metal it mixes directions. It's left out where the anisotropy is extreme, or puts it above the mobility for every choice of axes. The ballistic conductance is per area of the named plane. x lies along a, y in the plane of a and b, and z at right angles to both.", "tests": "Our tests, as shares of a Hall tensor's largest component (or of 0.5e-10 m³/C, if that is more), for assumed scattering: in the main method, finer meshes and sheets moved about 4,000 metals' tensors at 0 K by a median 0.3%, about one in 100 by over 10%, and the worst by 56%. Our own sum over the triangles stands in for the orbits where the usual sheets failed, where ρλ differs over tenfold between directions, or where the tensors at 0 and 295 K lie very far apart. In PBEsol, VASP with BoltzTraP2 repeated 131 cells of up to 8 atoms within a median 2.5% for equal paths and 5% for equal times, though a tenth were over about 20% off, and the worst 73%. The finer settings moved the mean transverse magnetoresistance at 100 T nm by a median 0.3% of itself and up to 20%, where it's over 0.001%. HSE06's k-mesh is twice as coarse as the others', and neither it nor the phonons' meshes were tested.", "lab_check": "Our Hall coefficients missed their lab check, which was fixed beforehand for equal paths. In 15 nonmagnetic compounds at room temperature, two of them silicides and none an aluminide, the main method's differed from the measured ones by a median 59%, with one sign wrong, and 5 of 14 elements' signs were wrong too. For equal times the compounds' differed by 57%, with no sign wrong. With the phonons' own scattering they differed by 39%, with no sign wrong, in the 14 that gave a value. Most of the measurements are of films or were read off figures, and three doubtful ones were left out. Other studies of three of our worst misses, which we looked for only afterwards, differ from those used by up to tenfold and lie nearer to ours, so these figures may overstate our errors up to twofold.", "series": ["The Au–Sc system: Hall coefficients"], "doubts": ["Some of these results are doubtful; see the notes after them."], "with_the_phonons'_scattering": {"method": "The linearised Boltzmann equation was solved at 295 K, at each functional's own 0 K lattice and without spin–orbit coupling, with harmonic phonons and their couplings from density-functional perturbation theory. It leaves out thermal expansion, anharmonicity, defects and all other scattering. The mean free path is ρλ over the resistivity, averaged over three axes.", "by_method": {"r²SCAN": {"Hall_coefficient_1e-10_m3_C": {"field along a": 2.36, "field along c": -0.612, "mean": 1.37}, "resistivity_uohm_cm": {"along a": 10.9, "along c": 11.1, "mean": 10.9}, "mean_free_path_nm": 15.2, "Hall_mobility_cm2_V_s": 13.0, "cell_lengths_A": [6.608, 6.608, 4.056]}}, "the_resistivity's_lab_check": "This method missed its lab check. At room temperature the main method differed from the measured phonon-limited resistivities of 10 compounds by a factor of 1.6 on average (7 too low). Studies of one compound can differ by 70%. It differed from 16 less certain values, most of which include defects' resistance, by a factor of 1.9 on average (15 too low)."}, "Hall_coefficient_at_295_K_for_assumed_scattering_1e-10_m3_C": {"r²SCAN": {"equal_mean_free_paths": {"field along a": 3.94, "field along c": 0.476, "mean": 2.79}, "equal_relaxation_times": {"field along a": 2.09, "field along c": -0.959, "mean": 1.07}}, "PBEsol": {"equal_mean_free_paths": {"field along a": 3.9, "field along c": 0.924, "mean": 2.91}, "equal_relaxation_times": {"field along a": 1.65, "field along c": -1.08, "mean": 0.737}}, "LAK": {"equal_mean_free_paths": {"field along a": 4.03, "field along c": 0.307, "mean": 2.79}, "equal_relaxation_times": {"field along a": 2.93, "field along c": -0.522, "mean": 1.78}}, "HSE06": {"equal_mean_free_paths": {"field along a": 3.82, "field along c": -0.066, "mean": 2.52}, "equal_relaxation_times": {"field along a": 1.84, "field along c": -1.56, "mean": 0.706}}, "r²SCAN with spin–orbit coupling": {"equal_mean_free_paths": {"field along a": 4.17, "field along c": 0.589, "mean": 2.98}, "equal_relaxation_times": {"field along a": 1.83, "field along c": -1.49, "mean": 0.726}}}, "its_mean_for_equal_paths": {"sign": "All 5 methods with a value have it positive, though they share that assumption.", "range_across_methods_1e-10_m3_C": 0.46, "as_percent_of_their_mean_size": 16.0}, "from_that_mean": {"r²SCAN": {"sign": "as of holes", "Hall_density_1e22_per_cm3": 2.24, "Hall_density_per_atom": 0.397, "Hall_mobility_for_each_nm_of_path_cm2_V_s": 1.67}, "PBEsol": {"sign": "as of holes", "Hall_density_1e22_per_cm3": 2.15, "Hall_density_per_atom": 0.38, "Hall_mobility_for_each_nm_of_path_cm2_V_s": 1.72}, "LAK": {"sign": "as of holes", "Hall_density_1e22_per_cm3": 2.24, "Hall_density_per_atom": 0.397, "Hall_mobility_for_each_nm_of_path_cm2_V_s": 1.69}, "HSE06": {"sign": "as of holes", "Hall_density_1e22_per_cm3": 2.47, "Hall_density_per_atom": 0.438, "Hall_mobility_for_each_nm_of_path_cm2_V_s": 1.53}, "r²SCAN with spin–orbit coupling": {"sign": "as of holes", "Hall_density_1e22_per_cm3": 2.1, "Hall_density_per_atom": 0.371, "Hall_mobility_for_each_nm_of_path_cm2_V_s": 1.71}}, "by_band_in_r²SCAN_for_equal_paths": {"about": "The bands near the Fermi level, upwards in energy, but for those with next to no part. Two that a screw axis sticks together on a face of the zone count as one.", "bands": [{"percent_of_the_conductivity": 37.9, "part_of_the_mean_Hall_coefficient_1e-10_m3_C": 2.98}, {"percent_of_the_conductivity": 57.4, "part_of_the_mean_Hall_coefficient_1e-10_m3_C": 0.715}, {"percent_of_the_conductivity": 4.7, "part_of_the_mean_Hall_coefficient_1e-10_m3_C": -0.911}]}, "magnetoresistance": {"about": "The rise of the resistivity in a field, in % and to no finer than 0.001, for equal paths. It depends only on the field times the path. A mean is over fields and currents along x, y and z. These values have no lab check.", "transverse_mean": {"r²SCAN": {"100 T nm": 1.2, "1000 T nm": 30.0}, "PBEsol": {"100 T nm": 1.1, "1000 T nm": 30.0}, "LAK": {"100 T nm": 1.2, "1000 T nm": 30.0}, "HSE06": {"100 T nm": 1.1, "1000 T nm": 29.0}, "r²SCAN with spin–orbit coupling": {"100 T nm": 0.92, "1000 T nm": 28.0}}, "longitudinal_mean": {"r²SCAN": {"100 T nm": 0.78, "1000 T nm": 19.0}, "PBEsol": {"100 T nm": 0.71, "1000 T nm": 17.0}, "LAK": {"100 T nm": 0.86, "1000 T nm": 20.0}, "HSE06": {"100 T nm": 0.73, "1000 T nm": 18.0}, "r²SCAN with spin–orbit coupling": {"100 T nm": 0.54, "1000 T nm": 16.0}}, "in_r²SCAN_at_100_T_nm": {"field along x": {"current along x": 0.92, "current along y": 1.4, "current along z": 1.0}, "field along y": {"current along x": 1.4, "current along y": 0.92, "current along z": 1.0}, "field along z": {"current along x": 1.1, "current along y": 1.1, "current along z": 0.51}}}, "Fermi_surface": {"r²SCAN": {"rho_lambda_1e-16_ohm_m2": {"along a": 16.6, "along c": 16.8, "mean": 16.7}, "mean_speed_1e5_m_s": 7.67, "ballistic_conductance_1e15_S_m2": {"(001)": 0.42, "(100)": 0.437, "(110)": 0.446, "(101)": 0.449, "(111)": 0.458}}, "PBEsol": {"rho_lambda_1e-16_ohm_m2": {"along a": 17.0, "along c": 16.9, "mean": 16.9}, "mean_speed_1e5_m_s": 7.29, "ballistic_conductance_1e15_S_m2": {"(001)": 0.416, "(100)": 0.428, "(110)": 0.439, "(101)": 0.443, "(111)": 0.452}}, "LAK": {"rho_lambda_1e-16_ohm_m2": {"along a": 16.4, "along c": 16.7, "mean": 16.5}, "mean_speed_1e5_m_s": 7.79, "ballistic_conductance_1e15_S_m2": {"(001)": 0.422, "(100)": 0.443, "(110)": 0.452, "(101)": 0.452, "(111)": 0.462}}, "HSE06": {"rho_lambda_1e-16_ohm_m2": {"along a": 16.5, "along c": 16.6, "mean": 16.5}, "mean_speed_1e5_m_s": 8.88, "ballistic_conductance_1e15_S_m2": {"(001)": 0.423, "(100)": 0.439, "(110)": 0.45, "(101)": 0.453, "(111)": 0.465}}, "r²SCAN with spin–orbit coupling": {"rho_lambda_1e-16_ohm_m2": {"along a": 17.6, "along c": 17.2, "mean": 17.4}, "mean_speed_1e5_m_s": 7.38, "ballistic_conductance_1e15_S_m2": {"(001)": 0.405, "(100)": 0.414, "(110)": 0.423, "(101)": 0.432, "(111)": 0.441}}}, "at_0_K": {"Hall_coefficient_1e-10_m3_C": {"r²SCAN": {"equal_mean_free_paths": {"field along a": 4.01, "field along c": 0.343, "mean": 2.79}, "equal_relaxation_times": {"field along a": 2.17, "field along c": -0.903, "mean": 1.14}}}, "largest_change_of_a_component_with_finer_meshes_and_sheets_in_r²SCAN": {"equal_mean_free_paths": {"1e-10_m3_C": 0.005, "percent_of_the_largest_component": 0.1}, "equal_relaxation_times": {"1e-10_m3_C": 0.003, "percent_of_the_largest_component": 0.2}}}, "copper_calculated_likewise": {"Hall_coefficient_at_295_K_1e-10_m3_C": {"with_the_phonons'_scattering": {"r²SCAN": -0.399, "PBEsol": -0.389, "RPBE": -0.477}, "equal_mean_free_paths": {"r²SCAN": -0.357, "PBEsol": -0.358, "LAK": -0.35, "HSE06": -0.375}, "equal_relaxation_times": {"r²SCAN": -0.452, "PBEsol": -0.453, "LAK": -0.444, "HSE06": -0.472}}, "transverse_magnetoresistance_at_100_T_nm_percent": {"r²SCAN": 0.027, "PBEsol": 0.027, "LAK": 0.027, "HSE06": 0.028}}, "structure_in_r²SCAN": {"conventional_cell": {"lengths_A": [6.6078, 6.6078, 4.0563], "angles_deg": [90.0, 90.0, 90.0]}, "primitive_vectors_A": [[-3.3039, 3.3039, 2.0282], [3.3039, -3.3039, 2.0282], [3.3039, 3.3039, -2.0282]], "fractional_sites": [["Sc", 0.0, 0.0, 0.0], ["Au", 0.3978, 0.203, 0.6008], ["Au", 0.6022, 0.797, 0.3992], ["Au", 0.203, 0.6022, 0.8053], ["Au", 0.797, 0.3978, 0.1947]]}, "notes_on_the_results": {"doubts": ["For a field along at least one axis, the Hall coefficient's sign depends on the scattering."]}, "run_times": ["r²SCAN relaxation of the crystal, with a search for lower electronic states, in our DFT code (5 atoms): 410 s on 32 vCPUs (Intel Xeon).", "r²SCAN Fermi sheets at 295 K, with their orbits in a magnetic field, in our DFT code (5 atoms): 130 s on 16 vCPUs (AMD EPYC 9R45).", "r²SCAN Fermi sheets at 0 K, with their orbits in a magnetic field, in our DFT code, 2 runs (5 atoms): 44 to 219 s each on 16 vCPUs (Intel Xeon).", "PBEsol Fermi sheets at 295 K, with their orbits in a magnetic field, in our DFT code (5 atoms): 80 s on 16 vCPUs (AMD EPYC).", "LAK Fermi sheets at 295 K, with their orbits in a magnetic field, in our DFT code (5 atoms): 274 s on 16 vCPUs (Intel Xeon).", "HSE06 Fermi sheets at 295 K, with their orbits in a magnetic field, in our DFT code (5 atoms): 177 s on 16 vCPUs (Intel Xeon).", "r²SCAN with spin–orbit coupling Fermi sheets at 295 K, with their orbits in a magnetic field, in our DFT code (5 atoms): 168 s on 16 vCPUs (Intel Xeon).", "r²SCAN phonons and their Hall coefficient, in our DFT code (5 atoms): 4,782 s on 32 vCPUs (Intel Xeon)."]}